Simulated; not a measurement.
{"material": "amorphous C₇₈H₂₂ at 2.362 g/cm³", "family": "covalent amorphous films", "design": {"base": "C", "second": "H", "second_percent": 22, "third": null, "third_percent": 0, "fourth": null, "fourth_percent": 0, "packing": 79}, "nominal_atomic_percent": {"C": 78.0, "H": 22.0}, "method": "Learned potentials (NEPs) cooled 6 melts of about 118 atoms (starting temperature 4000 K) at 35 to 560 K/ps, at the design's density. Of several coolings of each, the amorphous one of lowest energy was annealed by the learned potential PET-MAD. The amorphous ones were 6 from NEP89. r²SCAN+rVV10 then relaxed each glass's atoms at 0 K. Springs hindered gas molecules from forming while it was hot, and where there is Si they also hinder any O from bonding to C or H. The density is an input. So fast a quench leaves far more dangling bonds than a real film has, and the composition may really crystallise or unmix. VASP then calculated the cells in r²SCAN+rVV10 at one k-point, without spin. A cell counts as relaxed if no force is over 0.15 eV/Å. A learned potential proposes how the ions follow a strain or a field, and directions in which it slides are pinned. That can leave one cell's modulus a fifth too high. The moduli are Voigt's averages, an upper bound. Neighbours are counted within 0.4 Å of the sum of their covalent radii but not across four-membered rings, and their means are over the atoms other than hydrogen. The mean bond length averages each kind of bond's median, and leaves out bonds to hydrogen. The formation energy is from the elements' crystals and molecules, whose runs had their own cutoff and k-meshes, with no correction. The electrons' responses are plain r²SCAN's. The spectrum is of independent electrons on a finer mesh, with the empty bands raised by HSE06's shift. The index is at 633 nm, from ε∞ in a finite field, with that spectrum's dispersion. A defect's absorption can pull a cell's index below √ε∞.", "check_against_measurements": {"summary": "Against measurements on deposited films, at their measured densities, this method's mean error, and its root-mean-square error in a change, were: Young's modulus 15% high and 31% (9 cases, and 4 with no value); index 31% high and 76% (10 cases, and 7 with no value); dielectric constant κ 4% low and 23% (13 cases, and 1 with no value). Over amorphous materials of all sorts, they were 1% high and 2% for 50 bond lengths, and 1% high and 13% for 53 coordination numbers. The index did no better than predicting no change. No formation energy or thermal conductivity was compared.", "properties": {"Young's modulus": {"bar": "missed, with an error in a change of 31%, against a bar of 22% and 143% for predicting no change", "least_change_taken_as_resolved": "37%"}, "dielectric constant κ": {"bar": "missed, with an error in a change of 23%, against a bar of 15% and 40% for predicting no change", "least_change_taken_as_resolved": "27%"}, "mean bond length": {"bar": "missed, with an error in a change of 2.7% among films, against a bar of 2% and 22% for predicting no change", "least_change_taken_as_resolved": "4%"}, "mean coordination number": {"bar": "missed, with an error in a change of 13% (15% among films), against a bar of 10% and 69% for predicting no change", "least_change_taken_as_resolved": "17%"}}, "failed": {"refractive index": "an error in a change of 76%, against a bar of 3.5% and 18% for predicting no change"}}, "density_g_per_cm3": {"mean": 2.362, "standard_error": 0.0, "cells": 6}, "youngs_modulus_gpa": {"mean": 307.374, "standard_error": 9.626, "cells": 6}, "mean_coordination": {"mean": 3.378, "standard_error": 0.02, "cells": 6}, "mean_bond_length_angstrom": {"mean": 1.486, "standard_error": 0.004, "cells": 6}, "formation_energy_ev_per_atom": {"mean": 0.403, "standard_error": 0.014, "cells": 6}, "pressure_gpa": {"mean": 6.291, "standard_error": 1.202, "cells": 6}, "reuss_lower_bound_on_youngs_modulus_gpa": 278.855, "neighbours": {"C": {"C": {"number": 3.096, "median_distance_angstrom": 1.486}, "H": {"number": 0.282, "median_distance_angstrom": 1.085}}, "H": {"C": {"number": 1.0, "median_distance_angstrom": 1.085}}}, "notes_on_the_results": {"remarks": ["Cell 1 gave no response to a field. The electrons didn't reach self-consistency.", "Cell 2 gave no response to a field. Its gap in r²SCAN is under 0.25 eV, which is too narrow for a finite field.", "Cell 3 gave no response to a field. Its ε∞ was very uneven or far too large, as a level in the gap can make it, and is left out.", "Cell 4 gave no response to a field. Its Born charges missed their sum rule by over 0.1 e an atom, as a stalled run's can, and it is left out.", "HSE06's highest filled and lowest empty levels at Γ, which may be a defect's, lie 0.59, 0.40, 0.30, 0.44 eV apart in the cells. It puts the six levels on each side of the gap 0.56 eV further apart, on average, than r²SCAN does."]}, "run_times": ["melt and quenches on learned NEPs in LAMMPS, and an anneal on PET-MAD-S 1.6, 6 runs (118 to 119 atoms): 8,725 to 8,831 s each on 4 vCPUs (AMD EPYC).", "r²SCAN+rVV10 relaxation in VASP, 6 runs (118 to 119 atoms): 269 to 515 s each on 16 vCPUs (AMD EPYC, Intel Xeon).", "r²SCAN response to a field in VASP, with no result, 2 runs: 39 to 5,565 s each on 16 vCPUs (AMD EPYC, Intel Xeon).", "r²SCAN+rVV10 elastic constants in VASP, 6 runs (118 to 119 atoms): 568 to 1,005 s each on 16 vCPUs (AMD EPYC, Intel Xeon).", "HSE06 levels in VASP, 4 runs (118 atoms): 60 to 506 s each on 16 vCPUs (AMD EPYC).", "r²SCAN optical spectrum in VASP, 4 runs (118 atoms): 267 to 512 s each on 16 vCPUs (AMD EPYC).", "r²SCAN response to a field in VASP, 2 runs (118 atoms): 1,369 to 1,785 s each on 16 vCPUs (AMD EPYC, Intel Xeon).", "r²SCAN+rVV10 force constants in VASP (118 atoms): 422 s on 16 vCPUs (Intel Xeon).", "a step, with no result: 9,843 s on 16 vCPUs (AMD EPYC)."]}